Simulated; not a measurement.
{"formula": "Ba2LaTaO6", "space_group": "P2_1/c", "property": "point defect", "of": {"defect": "Ho on La's site"}, "method": {"name": "r²SCAN supercell at one k-point, searched from several starting structures in PBEsol, corrected for its size, and set against HSE06's band edges, with the 4f electrons of Ho held in the core, as many as Ho³⁺ has", "program": "VASP 6.6.1, with our DFT code for the band edges and the permittivity, and pydefect 0.10.1 for the correction", "known_error": "This sort of defect wasn't checked systematically, but donors' levels deeper than 0.1 eV were 0.4 eV from measured ones on average, and anion vacancies' 0.6 eV; any level at which the 4f shell of Ho gains or loses an electron is missing, and so is any charge that needs one; formation energies were 0.5 eV off for Schottky and Frenkel pairs, nearly all in halides, and a like calculation of neutral oxygen vacancies was 0.8 eV off."}, "notes": ["Charges from +2 to −2 were calculated, in a supercell of 80 atoms whose images lie 12.2 Å apart. There, at one mean-value k-point, away from Γ, VASP relaxed 16 defect structures with PBEsol, and then, with r²SCAN, the best at each charge that the defect held. A relaxation stops, often at its first step in the second functional, once it is predicted to gain under 4 meV more in the first or 8 meV in the second, and that gain is counted. One that runs out of steps may have up to 50 meV left. The size correction (after Kumagai and Oba) uses a static permittivity of 31 to 47 by axis.", "The 4f electrons of Ho are held in the core, so any band edge, level or trapping that they would bring is left out.", "O₂ is taken as no richer than at 1000 K and 1 bar, and all else is at 0 K.", "The remaining notes are on the crystal's structure and ground state.", "In a wide-gap oxide of Ti, V, Nb, Ta, Mo or W, the gap in r²SCAN is typically 0 to 15% below the measured edge of absorption, by our tests."], "caution": "Some of these results are doubtful; see the notes after them.", "structure": {"cell": {"a": 6.165, "b": 6.097, "c": 10.537, "beta": 125.15}, "sites": [["Ba", "4e", 0.2585, 0.0067, 0.752], ["La", "2a", 0, 0, 0], ["Ta", "2d", 0.5, 0, 0.5], ["O", "4e", 0.2029, 0.0045, 0.2737], ["O", "4e", 0.3053, 0.7222, 0.0387], ["O", "4e", 0.3227, 0.2395, 0.5391]], "relaxed_in": "r²SCAN", "starting_structure": "a calculated one from the Materials Project"}, "values": {"host_band_gap_eV": 5.09, "stable_charges": [0], "further_charges_may_be_stable": true, "transition_levels": [], "formation_energy_with_fermi_level_at_valence_band_top_eV": {"0": 0.36, "-1": 5.68, "-2": 11.1}, "formation_energy_with_fermi_level_in_mid_gap_eV": 0.36, "growth_for_these_energies": {"favours_the_defect": "most", "chemical_potentials_from_elements_at_0_K_eV": {"Ho": -2.41, "La": -1.17}, "in_equilibrium_with": ["solid Ba₂HoTaO₆ from the Materials Project"]}}, "ground_state": {"method": "r²SCAN", "program": "our DFT code", "energy_above_hull_meV_per_atom": 0, "magnetic_order": "none"}, "notes_on_the_results": {"notes": ["Aligned by the mean electrostatic potential, HSE06's valence-band top lies 0.72 eV below r²SCAN's, and its conduction-band bottom 0.23 eV above r²SCAN's, whose gap is 4.15 eV with the supercell's settings. These values leave out spin–orbit coupling, which narrows the ground state's gap by 0.02 eV. Unless it is said below, a deep level stays put while those edges move, so its depth changes by that edge's shift.", "No negative state was found to be stable in the gap (though the crossing (0/−1) lies only 0.22 eV inside the conduction band).", "At a charge of 0, it has 6 O at 2.28 Å, where La had 6 O at 2.39 Å. At a charge of +2, it has 6 O at 2.16 to 2.53 Å, where La had 6 O at 2.39 Å, and 2 O atoms have moved 0.7 to 0.8 Å off their sites, and two O have formed a bond of 1.53 Å. At a charge of +1 the defect has the localised hole. It is shared by two O, which close from 2.82 to 2.42 Å and hold 54% and 31% of its orbital.", "The following capture's numbers are only for information, and aren't settled, since the energy of one of its two charges isn't. At a charge of +1 the defect can capture an electron from the conduction-band bottom, which frees 4.39 eV. The atoms then move, by 4.3 amu^½ Å in mass-weighted distance, and give 1.29 eV to phonons, so the emission peaks at 3.10 eV. Of that relaxation, 0.34 eV is the correction for the cell's size, mostly for the ions' polarisation beyond it. The motion and its forces are only those within the cell. By the forces that set off that motion, the phonons' mean energy is 49 meV, and so the Huang–Rhys factor is 27. That makes the band 0.59 eV wide at half its height in the cold, and 0.69 eV at 300 K. The two states' parabolas cross 1.9 eV up, which is the classical barrier to capture without light. Any error in HSE06's gap passes into these energies.", "A hole traps itself beside it by 0.71 eV, and in the perfect crystal by 0.67 eV, so the defect hardly binds it, and the energy and levels at a charge of +1 aren't counted. Whether a charge more positive than 0 is stable isn't known, since that turns on an energy that this method can't give.", "These numbers aren't settled, and are only for information. With the Fermi level at the valence-band top, the formation energy came out at −0.87 eV at a charge of +2 and −0.34 eV at +1. A localised carrier's energy is from an orbital of the distorted cell without it, and moves with its band edge from r²SCAN to HSE06. Counted from the valence-band top, the runs put the level (+2/+1) at 0.53 eV and the level (+1/0) at 0.71 eV.", "At a charge of −1 and −2, where it isn't stable, the last carriers may be the band's own, which only so small a cell holds near the defect. An electron that might trap itself beside it wasn't sought. This Ho has no valence electron left to give once the defect's charge is 0, so at +2 the further holes are on the host's atoms. Only the nearest neighbours are listed, so longer bonds may be left out. In such a compound of Ta, HSE06's gap may be too wide as well as too narrow, and the levels' depths err with it. The edges' error also passes into the formation energies of charged states, and of those with a shallow or localised carrier."]}, "run_times": {"this_property": ["Our DFT code, r²SCAN single point (20 atoms, 36 k-points): 9 s on 4 vCPUs (AMD EPYC).", "Our DFT code, r²SCAN single point (20 atoms, 108 k-points): 12 s on 16 vCPUs (AMD EPYC).", "Our DFT code, HSE06 single point with band energies (20 atoms, 18 k-points, bands at 4 k-points): 1.7 min on 16 vCPUs (AMD EPYC).", "Our DFT code, r²SCAN single point with band energies (20 atoms, 75 k-points, bands at 4 k-points): 13 s on 4 vCPUs (AMD EPYC).", "Our DFT code, r²SCAN DFPT Γ-point phonons, permittivity and Born charges with their ground state (20 atoms, 36 k-points, further k-points of its own for the field's response): 80 s on 16 vCPUs (AMD EPYC).", "pydefect, finite-size charge corrections, 18 runs: 2 to 3 s each on 4 vCPUs, summing to 43 s.", "Its runs, timed or not, include those on the perfect crystal, and any on an element, but not those behind its hull of competing phases."]}}